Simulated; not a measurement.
{"formula": "CsK2(CO3)2", "space_group": "C2/m", "property": "a calculation that gave no result", "of": {"calculation": "magnetocrystalline anisotropy", "settings": {"functional": "r2SCAN", "self-consistent": false}}, "method": {"name": "magnetocrystalline anisotropy, for the crystal as relaxed in r²SCAN", "program": "dft"}, "notes": ["The remaining notes are on the crystal's structure and ground state.", "r²SCAN can give a metal moments that are too large, or that the real one lacks, and can choose the wrong order."], "caution": "The crystal's structure or ground state is in some doubt; see the notes after the results.", "structure": {"cell": {"a": 9.91, "b": 5.318, "c": 8.357, "beta": 113.1}, "sites": [["Cs", "2a", 0, 0, 0], ["K", "4i", 0.182, 0, 0.6204], ["C", "4i", 0.4713, 0, 0.2952], ["O", "4i", 0.3316, 0, 0.2204], ["O", "8j", 0.0425, 0.2922, 0.3319]], "relaxed_in": "r²SCAN", "starting_structure": "a calculated one from the Alexandria database"}, "ground_state": {"method": "r²SCAN", "program": "dft", "energy_above_hull_meV_per_atom": 39, "magnetic_order": "ferromagnetic", "kind_of_order_is_decided_in_this_method": false}, "notes_on_the_results": {"notes": ["The anisotropy is not settled, since the spins' response to spin–orbit coupling could not be solved.", "The remaining notes are on the crystal's structure and ground state.", "The crystal's relaxation began in space group P-1 with 11 atoms in the primitive cell, and ended within 0.03 Å of the higher symmetry of space group C2/m.", "The magnetic order is undecided, since a rougher run with opposed spins, which are slight within the atomic spheres, ended near or below parallel spins and wasn't followed up.", "The ground state's Fermi level lies about 0.1 eV above a gap of about 0.5 eV, with 1 electron between them for every 11 atoms, and about 0.2 eV below a gap of about 4.0 eV, with 1 hole between them for every 11 atoms. The crystal's carriers and moments are those of holes in its anions' p bands. A functional without exact exchange spreads such holes too far, and so can a hybrid on the same symmetric structure. A real crystal would probably trap them, on single anions or in bonds between two, and not be a magnetic metal."]}, "run_times": {"this_calculation": ["r²SCAN single point with force-theorem magnetic anisotropy, stopped by an error (11 atoms, 224 k-points, spin-polarised): 91 s on 16 vCPUs (Intel Xeon)."]}}